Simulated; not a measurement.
{"formula": "C11H11Cl2N3O3", "space_group": "P-1", "property": "refractive index and optical absorption", "method": {"name": "r²SCAN+rVV10 by independent particles, moved to HSE06's gap, without excitons, local fields, phonons or spin–orbit coupling", "program": "dft", "known_error": "In our tests on three crystals of molecules or rare-gas atoms the refractive index was 6 to 9% too high, partly because their relaxed cells are denser than the measured ones."}, "notes": ["Local fields, which are strong in a molecule or a molecular ion, would lower the index most along its bonds, and can halve the birefringence, though they hardly changed a carbonate's.", "The onsets rest on HSE06's gap, which is too narrow in such crystals, and leave out excitons, which lower a real edge and so take back much of that error, or reverse it. In our two tests, that gap lay 0.3 and 0.4 eV above the measured edge of absorption.", "The remaining notes are on the crystal's structure and ground state.", "In a crystal of molecules, the gap in r²SCAN+rVV10 was typically 35 to 45% narrower than by G₀W₀ in our tests."], "values": {"refractive_index_at_long_wavelengths": 1.81, "electronic_permittivity": 3.27, "refractive_index_at_589_nm": 1.88, "refractive_index_at_589_nm_by_polarisation": {"at 39° from b": 1.52, "at 25° from c": 1.9, "at 36° from a": 2.15}, "birefringence_at_long_wavelengths": 0.524, "birefringence_at_589_nm": 0.633, "abbe_number": 14, "onset_of_direct_absorption_at_1_per_μm_eV": 3.7, "onset_above_band_gap_eV": 0.18, "onset_of_direct_absorption_at_10_per_μm_eV": 3.7, "direct_absorption_at_589_nm_per_μm": 0, "efficiency_of_an_ideal_solar_cell_0.5_μm_thick_by_direct_absorption_percent": 0.5}, "structure": {"cell": {"a": 6.007, "b": 8.072, "c": 13.551, "alpha": 109.89, "beta": 98.4, "gamma": 93.55}, "sites": [["C", "2i", 0.0102, 0.2101, 0.1141], ["C", "2i", 0.109, 0.2836, 0.0489], ["C", "2i", 0.1331, 0.2368, 0.2156], ["C", "2i", 0.1729, 0.9288, 0.7451], ["C", "2i", 0.1784, 0.6536, 0.4612], ["C", "2i", 0.242, 0.8018, 0.334], ["C", "2i", 0.3032, 0.9592, 0.8558], ["C", "2i", 0.3218, 0.38, 0.0822], ["C", "2i", 0.347, 0.3351, 0.2513], ["C", "2i", 0.437, 0.4057, 0.1839], ["C", "2i", 0.4437, 0.2145, 0.5364], ["H", "2i", 0.0894, 0.5368, 0.3957], ["H", "2i", 0.1303, 0.1877, 0.3554], ["H", "2i", 0.0534, 0.7389, 0.4944], ["H", "2i", 0.1033, 0.881, 0.3553], ["H", "2i", 0.1737, 0.6832, 0.2643], ["H", "2i", 0.2713, 0.6118, 0.522], ["H", "2i", 0.2977, 0.9035, 0.9906], ["H", "2i", 0.3483, 0.1384, 0.5733], ["H", "2i", 0.3735, 0.8777, 0.3139], ["H", "2i", 0.3925, 0.4356, 0.03], ["H", "2i", 0.4364, 0.3543, 0.3305], ["O", "2i", 0.2526, -0.0117, 0.6844], ["O", "2i", 0.352, 0.261, 0.4635], ["O", "2i", 0.49, 0.0473, 0.8869], ["N", "2i", 0.0351, 0.1672, 0.2812], ["N", "2i", 0.2029, 0.8847, 0.9168], ["N", "2i", 0.3357, 0.7488, 0.4219], ["Cl", "2i", 0.0405, 0.7424, 0.0751], ["Cl", "2i", 0.3011, 0.4662, 0.7725]], "relaxed_in": "r²SCAN+rVV10", "starting_structure": "a measured one from the Crystallography Open Database"}, "ground_state": {"method": "r²SCAN+rVV10", "program": "dft", "energy_above_hull_meV_per_atom": 257, "magnetic_order": "none"}, "notes_on_the_results": {"notes": ["Every transition is moved up by 0.77 eV, which makes the least direct gap 3.70 eV, as in HSE06. The band gap in HSE06 is 3.52 eV, and without phonons nothing is absorbed between the two.", "The transition across r²SCAN+rVV10's least direct gap, at Γ, is allowed: its Kane energy 2|p|²/m is 1.48 eV, as a mean over polarisations.", "Some polarisation reaches 1 per μm at 3.70 eV, and at 4.20 eV all of them do, a spread of 0.50 eV. The first polarisation lies at 34° from a and the last at 42° from b, 83° apart.", "Up to 11 eV, the mean ε₂, smoothed by 0.1 eV, has 6 peaks, of which the lowest in energy and the most prominent are 4.4 at 4.0 eV, 1.7 at 4.8 eV, 3.6 at 5.5 eV and 1.5 at 6.2 eV.", "The remaining notes are on the crystal's structure and ground state.", "Its volume ends 8% smaller than in the measured structure from which it began. The calculation leaves out thermal and zero-point expansion."]}, "run_times": {"this_property": ["HSE06 single point with band energies (60 atoms, 20 k-points, bands at 6 k-points): 45 s on 32 vCPUs (Intel Xeon).", "r²SCAN+rVV10 single point with independent-particle optics (60 atoms, 32 k-points, 248 bands, k·p interpolation between the k-points): 45 s on 16 vCPUs (AMD EPYC).", "r²SCAN+rVV10 single point with independent-particle optics (60 atoms, 32 k-points, 1 k-point for the optics, 85 empty bands): 38 s on 16 vCPUs (AMD EPYC).", "Together these used 46 vCPU-minutes."]}}